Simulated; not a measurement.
{"formula": "Ba2Cu2TeSeF2", "space_group": "P4mm", "property": "orbital make-up of the electronic states", "method": {"name": "r²SCAN, with Löwdin's projections of the states", "program": "our DFT code", "known_error": "In our tests on 61 crystals, our DFT code and VASP agreed within 0.05 eV on a centre and 1 point on a share nine times in ten, but another choice of orbitals often changes a share by 10 to 60% of itself, and typically moves a centre by 0.1 eV, or by 0.3 for an early metal's d and 0.7 for a metal's p."}, "notes": ["Our DFT code projects the states on free atoms' orbitals, made orthogonal by Löwdin's method, and our own script averages over energy, so counts and shares are approximate.", "A shell's centre is the mean energy of the middle 80% of its filled states, over all its element's atoms, and its marks are the means around their 10% and 90% points. Its count includes its share of the bonds, so a formally empty shell has one too.", "What a shell has below the lowest energy that is counted, as in the 2s bands of N, O and F, is left out, so its count can be short.", "Energies are from the valence-band top, and states are counted down to −12 eV, or −17 for Ba 5p and Te 5s. A shell may have gaps between its marks, so its centre is a mean and needn't be a level. Weight in a distant band can pull a mark far out, and the centre too.", "The shares of the highest filled and the lowest empty state are means over any states that are degenerate with them. Those within 0.3 eV can differ, since a flatter band nearby can outweigh that state.", "The empty d shell of Ba is projected on for the shares, and not for the counts.", "The d shell of Ba is wide enough to take in part of the neighbours' states, so its weight in the filled states can be too high.", "These states are calculated without spin–orbit coupling, which would split Ba 5p, Se 4p and Te 5p.", "The remaining notes are on the crystal's structure and ground state.", "r²SCAN puts Cu's and Ag's filled d levels too high, so such a compound's gap is typically 0.6 to 1.1 eV too narrow, and can close.", "With spin–orbit coupling a gap in r²SCAN is usually too narrow, so it needn't be nearer the real one than the gap without."], "caution": "Some of these results are doubtful; see the notes after them.", "structure": {"cell": {"a": 4.319, "c": 9.325}, "sites": [["Ba", "1a", 0, 0, 0], ["Ba", "1b", 0.5, 0.5, 0.3269], ["Cu", "2c", 0.5, 0, 0.6851], ["Te", "1a", 0, 0, 0.5212], ["Se", "1b", 0.5, 0.5, 0.8331], ["F", "2c", 0.5, 0, 0.1657]], "relaxed_in": "r²SCAN", "starting_structure": "a calculated one from the Open Quantum Materials Database"}, "values": {"filled_shells": {"Ba 5p": {"electrons_per_atom": 6.0, "centre_eV": -13.32, "lower_mark_eV": -13.7, "upper_mark_eV": -12.2}, "Cu 3d": {"electrons_per_atom": 9.9, "centre_eV": -2.09, "lower_mark_eV": -3.5, "upper_mark_eV": -1.0}, "Te 5s": {"electrons_per_atom": 1.8, "centre_eV": -11.47, "lower_mark_eV": -12.4, "upper_mark_eV": -9.2}, "Te 5p": {"electrons_per_atom": 5.1, "centre_eV": -3.05, "lower_mark_eV": -5.0, "upper_mark_eV": -0.6}, "Se 4p": {"electrons_per_atom": 5.1, "centre_eV": -3.37, "lower_mark_eV": -5.0, "upper_mark_eV": -0.8}, "F 2p": {"electrons_per_atom": 5.7, "centre_eV": -5.83, "lower_mark_eV": -6.1, "upper_mark_eV": -5.4}}, "shares_within_0.3_eV_of_the_valence_band_top_percent": {"Cu 3d": 41, "Te 5p": 31, "Se 4p": 20, "Ba 5d": 5, "the rest": 2}, "shares_within_0.3_eV_of_the_conduction_band_bottom_percent": {"Ba 5d": 40, "Cu 3d": 5, "Te 5p": 1, "Se 4p": 1, "F 2p": 1, "the rest": 52}, "shares_of_the_highest_filled_state_percent": {"Cu 3d": 39, "Te 5p": 34, "Se 4p": 22, "Ba 5d": 3, "the rest": 1}, "shares_of_the_lowest_empty_state_percent": {"Ba 5d": 41, "Cu 3d": 6, "the rest": 53}}, "ground_state": {"method": "r²SCAN", "program": "our DFT code", "energy_above_hull_meV_per_atom": 7, "magnetic_order": "none"}, "notes_on_the_results": {"notes": ["The highest energy at which Ba 5p holds most of the states is −12.68 eV, and the next band begins 1.00 eV above that.", "The rest of the states lies in shells that aren't named, such as most elements' outer s, or in no orbital, as between the atoms. At the conduction-band bottom it is so large that the named shells are a poor description. Most metals' empty p shells aren't projected on, so their neighbours' counts and shares take in part of that weight."]}, "run_times": {"this_property": ["Our DFT code, r²SCAN single point with density of states, 2 runs (8 atoms, 108 k-points, 1,014-point k-mesh for the density of states): 18 to 27 s each on 16 vCPUs (AMD EPYC).", "Of these, the runs added for the analysis of the shells (methods run: r²SCAN) used 4.8 vCPU-minutes.", "Of these, the runs added for the analysis of the band edges (methods run: r²SCAN) used 7.2 vCPU-minutes.", "A calculation may also rest on runs that weren't added for it."]}}